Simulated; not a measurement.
{"material": "amorphous SiO₂/largely crystalline HfO₂ with an oxide layer of 75% Ag and 25% Mg", "family": "dipole layers between amorphous silica and largely crystalline hafnia", "design": {"dopant": "Mg", "codopant": "Ag", "share": 75}, "added_cations_1e14_per_cm2": {"Ag": 5.44, "Mg": 1.81}, "method": "Learned potentials made this structure. NEP89 quenched the two films, and PET-MAD relaxed them, and then, with every mass set to 25 u, melted the middle of the stack at 5000 K, held it at 3200 K for 4.5 ps, cooled it to 1400 K in 9 ps and then to 100 K, and relaxed it. r²SCAN at 500 eV (PAW, Γ point, dipole correction) then relaxed it for up to 12 steps, towards 0.12 eV/Å. Atoms tagged 0 stayed where the potentials put them, and those tagged 2 moved as one body. The undoped stacks' and crystalline oxides' values were calculated beforehand in the DFT code, with the same PAW files. A threshold shift is the vacuum step of a blank, which is the same stack with a layer of HfO₂, less this stack's.", "check_against_measurements": "This method missed its check: for six elements, differences between mean shifts were 0.32 V off, where 0.25 was allowed and predicting no change gives 0.44. That supports a large change's direction, and not its size. The other quantities are unchecked. No measured shift was compared for Ag.", "limits": "There is no silicon channel, gate metal or fixed charge, and the layer was put at the interface by hand. The potentials have no explicit long-range electrostatics. PET-MAD's energies favour large dipoles more than r²SCAN's do, so it probably exaggerates differences between layers. The slab's free faces can set its gap. The melt's height is fixed by an assumed volume for each oxide, which the added thickness mostly repeats.", "note": "This is one small glass. Its step scatters from glass to glass by 0.6 to 1.2 V, depending on the layer, so only the mean of many is a prediction. A state's shares are as the DFT code divides it among the atoms, and another division would give other shares.", "zero_of_the_shifts": "The blank only adds HfO₂ to HfO₂, which should shift nothing, yet its vacuum step lies 0.26 ± 0.05 V from that of the stack with no layer, for an unknown cause. So the zero of these shifts is unsure by about that much, and those from the blank were mostly more negative than the measured ones.", "threshold_shift_of_all_cells_V": {"mean": -0.831, "standard_error": 0.078, "cells": 123, "mean_from_the_stack_with_no_layer": -0.569}, "r2SCAN": {"vacuum_step_hafnia_less_silica_eV": -0.155, "slab_gap_eV": 2.401, "highest_filled_state_shares": {"O": 0.44, "Si": 0.02, "Hf": 0.01, "Ag": 0.52, "Mg": 0.0}, "lowest_empty_state_shares": {"O": 0.43, "Si": 0.04, "Hf": 0.04, "Ag": 0.47, "Mg": 0.03}, "threshold_shift_V": -1.416, "largest_force_left_eV_per_angstrom": 0.117, "dopants": {"Ag": {"effective_coordination_number": 2.57, "oxygen_bond_angstrom": 2.226, "share_of_its_oxygens_on_Si": 0.5, "share_of_its_oxygens_on_Hf": 0.58}, "Mg": {"effective_coordination_number": 3.73, "oxygen_bond_angstrom": 1.988, "share_of_its_oxygens_on_Si": 0.43, "share_of_its_oxygens_on_Hf": 0.57}}, "Si_O_Si_bridges": 44, "oxygens_on_one_Si": 8, "O_O_bonds": 0}, "structure_from_the_learned_potentials": {"cell_angstrom": [10.5, 10.5, 28.0], "elements": "O Si Si O O Si Si O O Si O O O O O O Si Si O O O O O Si O O O O O Si O O Si Si Si O O O O O Si O Si O O Si O Si O O O O O O Si Si Si O Si O Si O O O O O Si Si Si O O O O O O O Hf O O Hf Hf O Hf O Hf O O Hf O O O Hf O O Hf O Hf O O Hf O O O O Hf O O O Hf Hf O O O Hf O Hf O Hf O O O Hf O Hf O Hf O O O Hf O O Hf O O Hf O Hf O O O Hf O O Ag O Ag Ag O Ag Ag O Mg Mg Ag O O", "tags": "0111011010010010000011001111000001011000110100110100011000110100110110001221211212112121121222211112112222122112222121112112211212111221221121221111111111111", "positions_angstrom": [[3.617, 1.126, 7.302], [10.5, 2.33, 12.89], [8.079, 0.725, 11.819], [8.23, 0.976, 10.217], [2.63, 7.328, 5.475], [6.962, 5.8, 11.569], [1.591, 1.186, 10.65], [6.095, 4.151, 5.712], [7.396, 6.967, 12.652], [1.507, 3.139, 6.098], [9.418, 0.23, 5.929], [1.918, 8.225, 9.919], [2.141, 4.634, 5.859], [0.182, 6.115, 5.921], [5.98, 2.938, 10.134], [10.441, 2.784, 5.765], [6.279, 2.517, 5.902], [1.749, 6.162, 6.251], [7.219, 9.412, 6.78], [8.988, 1.961, 7.852], [2.156, 10.372, 11.38], [9.36, 8.281, 13.778], [2.459, 2.173, 5.201], [8.832, 9.543, 6.881], [6.463, 4.406, 12.277], [4.276, 8.686, 10.808], [3.921, 6.878, 14.185], [2.342, 8.167, 12.594], [9.32, 8.074, 6.485], [2.61, 7.685, 8.57], [4.846, 8.746, 6.242], [6.202, 2.205, 7.501], [6.778, 5.261, 6.702], [8.506, 8.198, 12.406], [9.443, 6.507, 6.857], [0.309, 1.075, 9.696], [6.893, 1.729, 12.305], [1.699, 2.822, 7.692], [9.465, 6.393, 8.488], [7.808, 2.2, 5.45], [2.593, 7.787, 14.17], [5.733, 6.449, 10.738], [3.26, 8.761, 6.018], [0.381, 5.751, 10.632], [5.09, 1.649, 5.185], [9.194, 1.832, 6.227], [2.844, 1.699, 9.784], [2.689, 8.849, 11.208], [9.324, 9.931, 8.38], [9.262, 7.791, 11.001], [3.969, 6.852, 8.884], [2.619, 8.9, 7.496], [6.53, 4.688, 8.202], [1.323, 2.293, 11.803], [5.851, 2.907, 11.775], [3.077, 2.262, 8.329], [6.088, 8.315, 7.148], [6.265, 6.781, 6.658], [9.505, 6.372, 10.15], [9.776, 3.719, 12.818], [3.602, 1.123, 5.671], [4.433, 2.651, 12.432], [8.343, 5.433, 6.358], [1.749, 6.509, 7.858], [8.189, 5.488, 10.58], [7.781, 9.651, 12.141], [5.746, 3.326, 8.579], [9.329, 0.894, 9.054], [5.049, 7.594, 9.867], [5.972, 8.356, 8.78], [3.092, 10.142, 5.168], [4.138, 3.494, 8.429], [9.252, 7.992, 17.233], [0.337, 7.823, 20.809], [0.386, 9.574, 22.763], [6.513, 7.494, 17.036], [1.751, 9.572, 21.288], [1.588, 4.32, 17.166], [1.181, 9.556, 18.841], [7.0, 2.565, 21.307], [0.14, 7.66, 18.64], [5.589, 0.82, 20.818], [2.969, 2.606, 17.135], [4.285, 2.569, 18.705], [9.592, 4.316, 22.399], [9.301, 0.623, 17.379], [8.444, 9.57, 22.829], [0.346, 4.279, 18.738], [4.166, 4.482, 17.086], [8.111, 4.315, 21.02], [7.06, 4.287, 17.268], [7.0, 6.066, 21.307], [3.187, 9.57, 22.823], [8.446, 6.07, 22.829], [1.751, 2.571, 21.286], [8.955, 5.904, 15.614], [5.379, 7.894, 18.688], [4.274, 6.063, 19.029], [9.551, 2.795, 18.645], [7.003, 9.567, 21.302], [1.365, 1.132, 16.963], [3.837, 7.771, 17.142], [5.63, 2.566, 22.779], [5.585, 4.315, 20.82], [1.75, 6.072, 21.288], [2.866, 7.823, 21.004], [9.55, 5.856, 18.635], [8.115, 7.817, 21.015], [9.59, 7.818, 22.398], [5.509, 4.286, 18.684], [6.804, 6.093, 19.195], [5.586, 7.811, 20.82], [8.445, 2.565, 22.832], [9.592, 0.819, 22.397], [5.631, 6.064, 22.779], [10.12, 7.412, 15.433], [0.335, 4.321, 20.807], [5.333, 0.714, 18.634], [3.477, 2.753, 15.173], [6.418, 1.084, 16.986], [0.387, 2.572, 22.764], [7.956, 2.26, 17.383], [6.76, 2.526, 19.203], [4.333, 4.32, 22.401], [5.63, 9.568, 22.77], [2.916, 6.017, 17.569], [1.575, 2.568, 19.159], [2.869, 0.82, 21.002], [8.745, 2.559, 15.617], [4.334, 7.819, 22.401], [1.551, 6.105, 19.17], [6.596, 9.559, 19.189], [0.243, 0.996, 18.646], [2.864, 4.324, 21.005], [0.386, 6.07, 22.765], [2.755, 9.52, 17.184], [0.34, 0.825, 20.807], [4.335, 0.818, 22.399], [2.52, 9.094, 15.143], [9.497, 1.081, 12.52], [8.117, 0.818, 21.012], [7.917, 6.159, 17.402], [3.188, 2.571, 22.815], [3.188, 6.073, 22.82], [1.358, 4.41, 9.36], [4.063, 9.526, 18.845], [3.798, 4.804, 14.581], [0.576, 5.488, 12.881], [0.881, 1.899, 14.176], [7.946, 4.073, 14.255], [5.863, 7.255, 15.016], [3.838, 0.679, 17.035], [2.795, 2.2, 13.458], [10.31, 1.407, 15.712], [5.718, 2.208, 15.097], [1.255, 7.476, 17.01], [1.308, 6.801, 14.486]]}, "structure_after_r2SCAN": {"cell_angstrom": [10.5, 10.5, 28.0], "elements": "O Si Si O O Si Si O O Si O O O O O O Si Si O O O O O Si O O O O O Si O O Si Si Si O O O O O Si O Si O O Si O Si O O O O O O Si Si Si O Si O Si O O O O O Si Si Si O O O O O O O Hf O O Hf Hf O Hf O Hf O O Hf O O O Hf O O Hf O Hf O O Hf O O O O Hf O O O Hf Hf O O O Hf O Hf O Hf O O O Hf O Hf O Hf O O O Hf O O Hf O O Hf O Hf O O O Hf O O Ag O Ag Ag O Ag Ag O Mg Mg Ag O O", "tags": "0111011010010010000011001111000001011000110100110100011000110100110110001221211212112121121222211112112222122112222121112112211212111221221121221111111111111", "positions_angstrom": [[3.617, 1.126, 7.302], [10.528, 2.309, 12.853], [8.12, 0.693, 11.831], [8.249, 0.944, 10.225], [2.63, 7.328, 5.475], [6.98, 5.791, 11.559], [1.596, 1.163, 10.624], [6.095, 4.151, 5.712], [7.452, 6.944, 12.631], [1.507, 3.139, 6.098], [9.418, 0.23, 5.929], [1.903, 8.231, 9.902], [2.141, 4.634, 5.859], [0.182, 6.115, 5.921], [6.042, 2.917, 10.104], [10.441, 2.784, 5.765], [6.279, 2.517, 5.902], [1.749, 6.162, 6.251], [7.219, 9.412, 6.78], [8.988, 1.961, 7.852], [2.145, 10.357, 11.377], [9.491, 8.195, 13.73], [2.459, 2.173, 5.201], [8.832, 9.543, 6.881], [6.486, 4.387, 12.245], [4.277, 8.706, 10.771], [4.085, 6.723, 13.935], [2.387, 8.114, 12.539], [9.32, 8.074, 6.485], [2.61, 7.685, 8.57], [4.846, 8.746, 6.242], [6.202, 2.205, 7.501], [6.778, 5.261, 6.702], [8.572, 8.163, 12.403], [9.443, 6.507, 6.857], [0.323, 1.07, 9.652], [6.928, 1.704, 12.294], [1.699, 2.822, 7.692], [9.465, 6.393, 8.488], [7.808, 2.2, 5.45], [2.754, 7.621, 14.055], [5.75, 6.456, 10.736], [3.26, 8.761, 6.018], [0.388, 5.694, 10.58], [5.09, 1.649, 5.185], [9.194, 1.832, 6.227], [2.854, 1.647, 9.756], [2.694, 8.843, 11.184], [9.324, 9.931, 8.38], [9.305, 7.777, 10.978], [3.969, 6.852, 8.884], [2.619, 8.9, 7.496], [6.53, 4.688, 8.202], [1.33, 2.301, 11.732], [5.894, 2.885, 11.738], [3.077, 2.262, 8.329], [6.088, 8.315, 7.148], [6.265, 6.781, 6.658], [9.515, 6.358, 10.144], [9.765, 3.673, 12.72], [3.602, 1.123, 5.671], [4.445, 2.624, 12.305], [8.343, 5.433, 6.358], [1.749, 6.509, 7.858], [8.194, 5.482, 10.553], [7.836, 9.621, 12.172], [5.746, 3.326, 8.579], [9.33, 0.888, 9.054], [5.052, 7.589, 9.866], [5.972, 8.356, 8.78], [3.092, 10.142, 5.168], [4.138, 3.494, 8.429], [9.453, 7.788, 17.135], [0.558, 7.586, 20.665], [0.607, 9.337, 22.62], [6.735, 7.267, 16.898], [1.973, 9.336, 21.145], [1.808, 4.1, 17.028], [1.407, 9.328, 18.712], [7.222, 2.329, 21.163], [0.355, 7.426, 18.515], [5.811, 0.584, 20.675], [3.172, 2.382, 17.016], [4.508, 2.351, 18.566], [9.814, 4.08, 22.255], [9.51, 0.383, 17.249], [8.666, 9.333, 22.685], [0.565, 4.051, 18.597], [4.394, 4.263, 16.946], [8.333, 4.079, 20.876], [7.283, 4.062, 17.124], [7.222, 5.83, 21.163], [3.409, 9.334, 22.679], [8.668, 5.833, 22.685], [1.973, 2.335, 21.142], [9.189, 5.71, 15.483], [5.602, 7.665, 18.556], [4.493, 5.83, 18.896], [9.78, 2.567, 18.468], [7.225, 9.331, 21.159], [1.564, 0.906, 16.815], [4.059, 7.545, 17.008], [5.852, 2.329, 22.636], [5.806, 4.078, 20.677], [1.972, 5.836, 21.145], [3.088, 7.586, 20.861], [9.774, 5.62, 18.48], [8.336, 7.581, 20.872], [9.812, 7.582, 22.255], [5.731, 4.059, 18.537], [7.028, 5.867, 19.048], [5.808, 7.575, 20.676], [8.666, 2.329, 22.688], [9.814, 0.582, 22.254], [5.853, 5.827, 22.636], [10.3, 7.252, 15.335], [0.556, 4.084, 20.663], [5.547, 0.48, 18.499], [3.644, 2.562, 15.057], [6.641, 0.812, 16.848], [0.609, 2.335, 22.62], [8.162, 2.012, 17.243], [6.983, 2.288, 19.048], [4.555, 4.083, 22.257], [5.851, 9.331, 22.626], [3.14, 5.791, 17.44], [1.799, 2.334, 19.008], [3.09, 0.583, 20.859], [8.909, 2.321, 15.462], [4.555, 7.582, 22.257], [1.769, 5.869, 19.032], [6.821, 9.323, 19.042], [0.458, 0.77, 18.504], [3.086, 4.088, 20.861], [0.608, 5.833, 22.621], [2.96, 9.3, 17.09], [0.561, 0.589, 20.663], [4.556, 0.582, 22.256], [2.714, 8.897, 15.062], [9.553, 1.032, 12.504], [8.339, 0.582, 20.868], [8.136, 5.93, 17.27], [3.41, 2.334, 22.672], [3.409, 5.836, 22.676], [0.94, 4.2, 9.272], [4.278, 9.29, 18.723], [4.047, 4.643, 14.455], [0.66, 5.351, 12.844], [0.976, 1.882, 14.089], [7.963, 3.92, 14.256], [5.922, 7.094, 14.959], [4.046, 0.456, 16.92], [2.852, 2.17, 13.352], [10.488, 1.193, 15.592], [5.834, 1.979, 15.059], [1.46, 7.254, 16.888], [1.486, 6.63, 14.39]]}, "run_times": ["melt and quench of 2 cells with the learned potential PET-MAD, 64 runs (157 atoms): 2,581 to 6,597 s each on 4 vCPUs (AMD EPYC, Intel Xeon).", "r²SCAN relaxation, 125 runs (157 atoms): 120 to 1,118 s each on 16 vCPUs (AMD EPYC, Intel Xeon).", "HSE06 single point, 4 runs (157 atoms): 373 to 488 s each on 16 vCPUs (AMD EPYC)."]}